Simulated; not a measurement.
{"formula": "Y6SeO12", "space_group": "R-3", "property": "point defect", "of": {"defect": "La on Y's site"}, "method": {"name": "r²SCAN supercell at one k-point, searched from several starting structures in PBEsol, corrected for its size, and set against HSE06's band edges", "program": "VASP 6.6.1, with our DFT code for the band edges and the permittivity, and pydefect 0.10.1 for the correction"}, "notes": ["Charges from +2 to −4 were calculated, in a supercell of 76 atoms whose images lie 9.7 Å apart. There, at one mean-value k-point, away from Γ, VASP relaxed 25 defect structures with PBEsol, and then, with r²SCAN, the best at each charge that the defect held. A relaxation stops, often at its first step in the second functional, once it is predicted to gain under 4 meV more in the first or 8 meV in the second, and that gain is counted. One that runs out of steps may have up to 50 meV left. The size correction (after Kumagai and Oba) uses a static permittivity of 14.3 to 15.6 by axis.", "Where La has a partly filled d or f shell, its levels are less sure, since r²SCAN misplaces such a shell.", "The remaining notes are on the crystal's structure and ground state.", "The gap in r²SCAN is typically 20 to 30% too narrow, by our tests."], "caution": "Some of these results are doubtful; see the notes after them.", "values": {"host_band_gap_eV": 3.92, "stable_charges": [0, -4], "further_charges_may_be_stable": true, "transition_levels": [{"charges": "0/-4", "above_valence_band_eV": 2.68, "below_conduction_band_eV": 1.23}], "formation_energy_with_fermi_level_at_valence_band_top_eV": {"0": 0.84, "-1": 3.88, "-2": 6.21, "-3": 9.18, "-4": 11.58}, "formation_energy_with_fermi_level_in_mid_gap_eV": 0.84, "growth_for_these_energies": {"chemical_potentials_from_elements_at_0_K_eV": {"La": -8.8, "Y": -8.73}, "in_equilibrium_with": ["the phases into which the crystal would decompose, in its place", "solid Y₂O₃ from the Materials Project", "solid Y₂O₂(SeO₄) (structure by analogy)", "solid La₂O₂(SeO₄) (structure by analogy)", "solid Y₂(SeO₃)₃ (structure by analogy)"]}, "capture_of_a_carrier": {"charge_before": -4, "captures": "hole", "zero_phonon_line_eV": 2.4, "relaxation_energy_eV": 0.7, "mean_phonon_energy_meV": 42, "huang_rhys_factor": 16.6, "classical_barrier_to_nonradiative_capture_eV": 1.02, "emission_peak_if_radiative_eV": 1.69, "emission_width_at_300_K_eV": 0.5}}, "structure": {"cell": {"a": 9.664, "c": 9.29}, "sites": [["Y", "18f", 0.045, 0.2554, 0.6456], ["Se", "3a", 0, 0, 0], ["O", "18f", 0.0337, 0.2266, 0.4033], ["O", "18f", 0.0436, 0.1772, 0.8925]], "relaxed_in": "r²SCAN", "starting_structure": "a guess, made by putting other elements into another crystal's structure, and relaxing or resizing it with learned potentials"}, "ground_state": {"method": "r²SCAN", "program": "our DFT code", "energy_above_hull_meV_per_atom": 8, "magnetic_order": "none"}, "notes_on_the_results": {"notes": ["Aligned by the mean electrostatic potential, HSE06's valence-band top lies 0.77 eV below r²SCAN's, and its conduction-band bottom 0.42 eV above r²SCAN's, whose gap is 2.72 eV with the supercell's settings. Unless it is said below, a deep level stays put while those edges move, so its depth changes by that edge's shift.", "The level (0/−4) takes more than one electron at once (negative U), and there the charge −1 lies 0.36 eV higher, −2 lies 0.00 eV higher and −3 lies 0.29 eV higher.", "At a charge of 0, it has 7 O at 2.27 to 2.65 Å, where Y had 7 O at 2.17 to 2.61 Å. At a charge of −4, it has 7 O at 2.28 to 2.74 Å, where Y had 7 O at 2.17 to 2.61 Å. At a charge of +1 the defect has the localised hole. It is shared by two O, which close from 2.64 to 2.35 Å and hold 36% of its orbital each.", "At a charge of +2 it or the atoms near it can rearrange, but the best such structure that was found misses being stable by 0.17 eV where it comes nearest: it has 7 O at 2.22 to 2.59 Å, where Y had 7 O at 2.17 to 2.61 Å, and lies 0.3 Å off the site, and 2 O atoms have moved 0.6 to 0.7 Å off their sites, and two O have formed a bond of 1.53 Å.", "By these energies the crystal can't form from O₂ at 1000 K and 1 bar (−1.10 eV for O), so, of the growths that its competing phases allow, the one that needs the least of that gas is taken, whether or not it is the best. These energies put the crystal 8 meV per atom above its competing phases of other formulas, which is within the functional's error, so it is taken as level with them, which narrows the chemical potentials' range or fixes them.", "At a charge of −4 the defect can capture a hole from the valence-band top, which frees 2.40 eV. The atoms then move, by 3.9 amu^½ Å in mass-weighted distance, and give 0.70 eV to phonons, so the emission peaks at 1.69 eV. Of that relaxation, 0.29 eV is the correction for the cell's size, mostly for the ions' polarisation beyond it. The motion and its forces are only those within the cell. By the forces that set off that motion, the phonons' mean energy is 42 meV, and so the Huang–Rhys factor is 17. That makes the band 0.41 eV wide at half its height in the cold, and 0.50 eV at 300 K. The two states' parabolas cross 1.0 eV up, which is the classical barrier to capture without light. Any error in HSE06's gap passes into these energies. This capture is at the level (−3/−4), 2.40 eV above the valence-band top and 1.52 eV below the conduction-band bottom. That isn't among the levels above, since the state at a charge of −3 misses being stable by 0.29 eV where it comes nearest. In that state, with one unpaired electron and 89% of the atoms' spin on one Se and six O, it has 7 O at 2.25 to 2.62 Å, where Y had 7 O at 2.17 to 2.61 Å. Stiff modes rule the phonons' mean energy, so the Huang–Rhys factor is a lower bound. The hole is taken from its band's edge, though by this method it first traps itself in this crystal, by 0.72 eV, which would lower the zero-phonon line by as much. In our tests in GaN, this method's emission peaks were 0.15 to 0.9 eV too low.", "A hole traps itself beside it by 0.86 eV, and in the perfect crystal by 0.72 eV, so the defect hardly binds it, and the energy and levels at a charge of +1 aren't counted.", "These numbers aren't settled, and are only for information. With the Fermi level at the valence-band top, the formation energy came out at 0.16 eV at a charge of +2 and −0.02 eV at +1. A localised carrier's energy is from an orbital of the distorted cell without it, and moves with its band edge from r²SCAN to HSE06. Counted from the valence-band top, the runs put the level (+1/0) at 0.86 eV.", "With the Fermi level less than 1.02 eV below the conduction-band bottom its energy is below zero, so it would form until it had pushed the Fermi level back.", "By this method, but for the move of the conduction-band bottom to HSE06's, the last electron at a charge of −4 is bound hardly more deeply, if at all, than one that traps itself in the perfect crystal, which gains perhaps 1.00 eV with its self-interaction avoided. So it may belong or pass to the host, and that charge may not be stable. An electron that might trap itself beside it wasn't sought. This La has its usual valence at a charge of 0, so at −4 the last electrons may be trapped on the host's atoms beside it. Only the nearest neighbours are listed, so longer bonds may be left out. HSE06 often makes so wide a gap too narrow, by a few tenths of an eV or, in the widest, by over 2 eV, so levels may lie further from one edge or both than is given, and one just inside the true gap may be missed. The edges' error also passes into the formation energies of charged states, and of those with a shallow or localised carrier."], "on_the_method": {"known_error": "This sort of defect wasn't checked systematically, but donors' levels deeper than 0.1 eV were 0.4 eV from measured ones on average, and anion vacancies' 0.6 eV; formation energies were 0.5 eV off for Schottky and Frenkel pairs, nearly all in halides, and a like calculation of neutral oxygen vacancies was 0.8 eV off."}}, "run_times": {"this_property": ["Our DFT code, r²SCAN single point (19 atoms, 54 k-points): 7 s on 4 vCPUs (Intel Xeon).", "Our DFT code, HSE06 single point with band energies (19 atoms, 54 k-points, bands at 1 k-point): 68 s on 16 vCPUs (Intel Xeon).", "Our DFT code, r²SCAN single point with band energies (19 atoms, 100 k-points, bands at 4 k-points): 12 s on 4 vCPUs (Intel Xeon).", "Our DFT code, r²SCAN DFPT Γ-point phonons, permittivity and Born charges with their ground state (19 atoms, 81 k-points, further k-points of its own for the field's response): 54 s on 16 vCPUs (AMD EPYC).", "pydefect, finite-size charge corrections, 37 runs: 2 to 7 s each on 4 vCPUs, summing to 2.0 min.", "Its runs, timed or not, include those on the perfect crystal, and any on an element, but not those behind its hull of competing phases."]}}